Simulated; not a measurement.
{"film": "amorphous InGaZnO₄ (cooled at 3 K/ps)", "defect": "an oxygen vacancy", "method": "Plane-wave PAW DFT in VASP 6.6.1, with the potentials In_d, Ga_d_GW, Zn, O and H, at 450 eV, in a periodic amorphous cell of about 72 metal atoms, made self-consistent at the one k-point (¼, ¼, ¼). Each run begins with a rough one in PBEsol, which in a charged cell gives a BRMIX warning, as it starts from neutral atoms. Every run is a single point at a structure that r²SCAN relaxed in our DFT code, in a cell that a learned potential had quenched. A defect's structure is a minimum from a search about one site. It needn't be the lowest there, nor its charge the stable one. The cell has one defect for about 100 O, and a uniform background cancels any charge. Its O are matched to the perfect film's by the least movement, which also names any vacant site, and a distance from the defect is from the nearest of that site and its H. r²SCAN and LAK are meta-GGAs, and HSE06 is a screened hybrid. A shift is a core electron's binding energy, as XPS sees it, less its element's mean in the perfect cell. An initial-state shift has no hole, and is that of the depth of r²SCAN's 1s level, for the metals too. A shift with the hole comes from the cost in total energy of taking an electron from one atom's O 1s, In 3d, Ga 2p or Zn 2p shell and out of the cell, while the valence electrons relax, without spin, and the atoms and the other core electrons are held. That cost less the 1s level's depth is set against its mean over eight O, or two atoms of that metal, drawn at random from the perfect cell, and the difference is added to the initial-state shift. A defect's cell is aligned with the perfect one on the levels of the half of the atoms that lie furthest from the defect. The atoms described are any hydroxyl's O, the nearest metal to any H on metal and, where electrons are trapped, the nearby metal or pair of metals whose spheres gain most s electrons in r²SCAN. Beside an H, those must also match the metals that hold the electrons in our DFT code. If that leaves no O or no metal, the most changed one is added, which is that within 4 Å whose 1s level the defect moves most, up or down. In, Ga and Zn count as bonded to O within 2.65, 2.35 and 2.5 Å, and to H within 2.45, 2.2 and 2.25, and H to O within 1.3.", "film's_making": "The film is modelled by 8 cubic, periodic and stoichiometric cells of 168 atoms, with no surface and no hydrogen of their own. A learned potential cooled each from a melt, at 3 K/ps from 1,900 to 700 K, at no pressure. r²SCAN relaxed the cells to zero pressure, though a cube keeps a shear stress of about 1 GPa, and aged them: it put a vacancy (neutral, and +2) or a proton at each O, or a hydride beside each metal atom, relaxed, undid that and relaxed again, and kept any form that was over 0.04 eV lower with no O–O or metal–metal bond. A wider search can still find lower ones. A sputtered or ALD film isn't made so, and its structure may differ.", "known_errors": "An initial-state shift can have the wrong sign beside a defect: in our first 450 or so defects, r²SCAN's hole added 0.4 to 1.0 eV at a hydroxyl, and took 0.3 to 1.0 eV from a metal with trapped electrons, 0.2 ± 0.1 from a hydride's metal and 0.1 ± 0.2 from an O beside a vacancy. Beside a charged defect that was alone, with no free carriers, the shifts would be roughly 0.2 eV higher for each positive charge and lower for each negative one, which can be 100% of them, and that isn't added. The few drawn atoms leave the zero of the shifts with a hole unsure by about 0.04 eV, or 8% of a shift of 0.5 eV. In five defects' cells, a cutoff of 600 eV or four k-points moved r²SCAN's shifts by at most 0.01 eV, or 2% of their mean size. Between gases, such shifts were within about 5% of those of PySCF with all electrons, though each metal had only two or three gases. No larger cell was tried, and no second code has repeated a film.", "lab_check": "Against hydroxyls' measured O 1s shifts in eight crystalline hydroxides and oxyhydroxides, r²SCAN's were 14% (0.16 eV) off on average, mostly too small, which passes our bar of 25%. LAK's and HSE06's were 12% off. In amorphous InGaZnO₄, ZnGa₂O₄ and ZnAl₂O₄, seven separations of O 1s from a metal's line, less the same in that metal's own oxide, were 92% (0.23 eV) off in r²SCAN, which misses that bar, though the sources themselves scatter by 0.1 to 0.3 eV. The shifts of metal–metal bonds in GaSe and InSe had the right sign and were 33% too small, but are too few for a test. No shift at a vacancy or a hydride was checked.", "series": "XPS shifts: oxygen vacancies in amorphous InGaZnO₄ (cooled at 3 K/ps)", "cell": {"name": "cell 1, site 140", "atoms_with_no_defect": "In24 Ga24 Zn24 O96", "side_Å": 12.86, "film's_density_g/cm³": 5.88}, "charge": "0", "metals_about_the_vacant_site_in_the_perfect_film": "GaZn2", "atoms_within_4_Å_of_the_defect_or_described_below,_by_their_numbers_in_this_cell,_xyz_in_Å": "the vacant site: 0.00 0.00 0.00; Ga 41: 0.72 -0.06 1.19; Zn 57: -0.68 -1.63 -0.04; Zn 60: -1.18 1.44 -0.08; O 84: 0.03 1.37 -1.89; O 151: -1.28 -1.46 -1.86; O 162: 0.95 1.76 1.85; O 74: -1.83 1.09 1.80; Ga 35: 1.93 1.05 -1.84; O 124: 2.62 -0.43 1.15; Ga 31: -0.94 0.09 -2.85; O 155: 0.62 -1.36 2.65; O 154: -2.15 -1.59 1.48; O 89: 2.44 -0.75 -1.73; O 163: -3.03 0.86 -0.59; Ga 29: -3.21 -0.06 1.07; O 159: 2.77 1.91 -0.49; O 144: 0.40 -3.39 0.30; O 78: -1.09 3.40 -0.23; Ga 38: 3.50 -1.23 -0.25; Zn 52: -1.21 -1.57 3.32; In 18: 3.08 1.60 1.74", "about_this_form": ["In r²SCAN this form's highest filled level lies 0.3 to 0.7 eV under the conduction edge. "], "atoms": [{"line": "O 1s of atom 74", "is": "the most changed O within 4 Å", "neighbours_(and_how_many_O_each_metal_has)": "Ga at 1.94 Å (5 O), Zn at 2.01 Å (4 O), In at 2.06 Å (4 O)", "from_the_defect_Å": 2.79, "in_the_perfect_film": "Ga at 1.90 Å (4 O), Ga at 2.03 Å (5 O), In at 2.11 Å (4 O)", "moved_from_there_Å": 0.46, "initial-state_shift_in_r²SCAN_eV": -0.53, "of_which_the_change_from_the_perfect_film_eV": -0.52, "shift_with_the_hole_eV": {"r²SCAN": -0.78, "LAK": -0.81, "HSE06": -0.81}}, {"line": "Ga 2p of atom 41", "is": "a metal with a share of the trapped electrons", "neighbours": "O at 1.94, 1.94 and 1.96 Å; nearest metal Zn at 2.44 Å", "from_the_defect_Å": 1.39, "in_the_perfect_film": "O at 1.80, 1.84, 1.87 and 1.90 Å; nearest metal Zn at 2.83 Å", "moved_from_there_Å": 0.9, "s_electrons_gained_in_r²SCAN": 0.12, "initial-state_shift_in_r²SCAN_eV": -0.02, "of_which_the_change_from_the_perfect_film_eV": 0.19, "shift_with_the_hole_eV": {"r²SCAN": -0.59, "LAK": -0.61, "HSE06": -0.63}}, {"line": "Zn 2p of atom 57", "is": "a metal with a share of the trapped electrons", "neighbours": "O at 1.92, 2.09 and 2.11 Å; nearest metal Ga at 2.44 Å", "from_the_defect_Å": 1.77, "in_the_perfect_film": "O at 1.94, 1.95, 1.98 and 2.12 Å; nearest metal Ga at 3.01 Å", "moved_from_there_Å": 0.21, "s_electrons_gained_in_r²SCAN": 0.06, "initial-state_shift_in_r²SCAN_eV": 0.7, "of_which_the_change_from_the_perfect_film_eV": 0.65, "shift_with_the_hole_eV": {"r²SCAN": 0.05, "LAK": 0.0, "HSE06": 0.0}}], "other_atoms_within_4_Å": {"columns": "the atom (and its neighbours), its distance from the defect in Å, its initial-state shift in r²SCAN, and the change in that from the perfect film, in eV", "rows": ["Zn 60 (4 O) 1.87 0.40 0.17", "O 84 (Ga2Zn2) 2.34 0.87 0.15", "O 151 (InGaZn) 2.69 -0.27 -0.05", "O 162 (In2Ga) 2.72 -0.12 -0.10", "Ga 35 (4 O) 2.86 0.04 0.00", "O 124 (InGa2, was In2Ga) 2.89 -0.31 0.18", "Ga 31 (4 O) 3.00 0.12 -0.06", "O 155 (InGaZn2) 3.04 0.13 -0.33", "O 154 (GaZn3) 3.05 0.17 -0.08", "O 89 (InGa2) 3.08 0.31 0.03", "O 163 (Ga2Zn) 3.20 0.06 -0.32", "Ga 29 (5 O) 3.39 -0.10 -0.35", "O 159 (InGaZn) 3.40 -0.59 -0.16", "O 144 (In2GaZn) 3.42 0.55 0.08", "O 78 (In2Zn2) 3.58 0.06 -0.09", "Ga 38 (4 O) 3.72 -0.07 -0.01", "Zn 52 (4 O) 3.87 0.18 -0.18", "In 18 (6 O) 3.88 -0.34 -0.08"]}, "initial-state_shifts_in_r²SCAN_of_the_cell's_95_O": {"mean_change_from_the_perfect_film_of_the_12_within_4_Å_eV": -0.1, "greatest_eV": {"here": 0.87, "at_the_same_sites_in_the_perfect_film": 0.87}, "number_over_+0.8_eV": {"here": 2, "at_the_same_sites_in_the_perfect_film": 1}}, "mean_seconds_for_one_hole_on_16_vCPUs,_with_the_last_two_starting_from_r²SCAN's_orbitals": {"the start in PBEsol": 309, "r²SCAN": 535, "LAK": 591, "HSE06": 3326}, "run_times": ["r²SCAN ground state, with core levels and field gradients, in VASP, 2 runs (167 to 168 atoms): 471 to 573 s each on 16 vCPUs (Intel Xeon).", "single points with a core hole in r²SCAN, then LAK, then HSE06, in VASP, 3 runs (167 atoms): 3,643 to 5,491 s each on 16 vCPUs (AMD EPYC).", "LAK ground state, with core levels and field gradients, in VASP (167 atoms): 605 s on 16 vCPUs (Intel Xeon).", "HSE06 ground state, with core levels and field gradients, in VASP (167 atoms): 3,773 s on 16 vCPUs (Intel Xeon)."]}